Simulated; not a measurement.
{"formula": "C12H12Cl2CuN2O10", "space_group": "P-1", "property": "orbital make-up of the electronic states", "method": {"name": "r²SCAN+rVV10, with Löwdin's projections of the states", "program": "our DFT code", "known_error": "In our tests on 61 crystals, our DFT code and VASP agreed within 0.05 eV on a centre and 1 point on a share nine times in ten, but another choice of orbitals often changes a share by 10 to 60% of itself, and typically moves a centre by 0.1 eV, or by 0.3 for an early metal's d and 0.7 for a metal's p."}, "notes": ["Our DFT code projects the states on free atoms' orbitals, made orthogonal by Löwdin's method, and our own script averages over energy, so counts and shares are approximate.", "A shell's centre is the mean energy of the middle 80% of its filled states, over all its element's atoms, and its marks are the means around their 10% and 90% points. Its count includes its share of the bonds, so a formally empty shell has one too.", "What a shell has below the lowest energy that is counted, as in the 2s bands of N, O and F, is left out, so its count can be short.", "Energies are from the valence-band top, and states are counted down to −12 eV. A shell may have gaps between its marks, so its centre is a mean and needn't be a level. Weight in a distant band can pull a mark far out, and the centre too.", "The shares of the highest filled and the lowest empty state are means over any states that are degenerate with them. Those within 0.3 eV can differ, since a flatter band nearby can outweigh that state.", "The rest of the states lies in shells that aren't named, such as most elements' outer s, or in no orbital, as between the atoms. Most metals' empty p shells aren't projected on, so their neighbours' counts and shares take in part of that weight.", "The remaining notes are on the crystal's structure and ground state.", "Without a U, the gap in r²SCAN+rVV10 of a compound with moments on an open d shell can be several times too narrow.", "r²SCAN+rVV10 can choose the wrong magnetic order, or give one to a crystal that really has none."], "caution": "The crystal's structure or ground state is in some doubt; see the notes after the results.", "structure": {"cell": {"a": 7.657, "b": 10.39, "c": 10.626, "alpha": 76.58, "beta": 74.75, "gamma": 81.15}, "sites": [["N", "2i", 0.0995, 0.4309, 0.2583], ["N", "2i", 0.3401, 0.23, 0.2004], ["H", "2i", 0.0335, 0.7537, 0.0014], ["H", "2i", 0.0644, 0.7919, 0.4136], ["H", "2i", 0.0875, 0.4791, 0.6018], ["H", "2i", 0.1358, 0.2692, 0.7617], ["H", "2i", 0.1678, 0.6937, 0.513], ["H", "2i", 0.1754, 0.0084, 0.4103], ["H", "2i", 0.2624, 0.6452, 0.8223], ["H", "2i", 0.3023, 0.0435, 0.4906], ["H", "2i", 0.3273, 0.9605, 0.9642], ["H", "2i", 0.3678, 0.7786, 0.1558], ["H", "2i", 0.4751, 0.453, 0.7652], ["H", "2i", 0.4804, 0.0501, 0.2614], ["Cu", "2i", 0.1547, 0.2549, 0.3649], ["C", "2i", 0.0147, 0.4676, 0.7052], ["C", "2i", 0.053, 0.6627, 0.0727], ["C", "2i", 0.041, 0.3493, 0.7962], ["C", "2i", 0.1746, 0.556, 0.0315], ["C", "2i", 0.1938, 0.4416, 0.1297], ["C", "2i", 0.2795, 0.5576, 0.8985], ["C", "2i", 0.3205, 0.3322, 0.0979], ["C", "2i", 0.398, 0.4513, 0.867], ["C", "2i", 0.4235, 0.3356, 0.9664], ["C", "2i", 0.4278, 0.8765, 0.9505], ["C", "2i", 0.4494, 0.7748, 0.0562], ["C", "2i", 0.4643, 0.1289, 0.1773], ["O", "2i", 0.0552, 0.8572, 0.7191], ["O", "2i", 0.052, 0.7126, 0.4853], ["O", "2i", 0.0827, 0.0585, 0.0856], ["O", "2i", 0.1273, 0.9347, 0.2924], ["O", "2i", 0.1632, 0.0438, 0.7557], ["O", "2i", 0.1888, 0.071, 0.4627], ["O", "2i", 0.3213, 0.3298, 0.4887], ["O", "2i", 0.3622, 0.6524, 0.5731], ["O", "2i", 0.4729, 0.8641, 0.5227], ["O", "2i", 0.4985, 0.2529, 0.6493], ["Cl", "2i", 0.0055, 0.9758, 0.7757], ["Cl", "2i", 0.496, 0.2661, 0.512]], "relaxed_in": "r²SCAN+rVV10", "starting_structure": "a measured one from the Crystallography Open Database"}, "values": {"filled_shells": {"N 2p": {"electrons_per_atom": 3.6, "centre_eV": -4.92, "lower_mark_eV": -9.8, "upper_mark_eV": -1.3}, "H 1s": {"electrons_per_atom": 0.6, "centre_eV": -6.21, "lower_mark_eV": -10.0, "upper_mark_eV": -3.1}, "Cu 3d": {"electrons_per_atom": 9.2, "centre_eV": -1.86, "lower_mark_eV": -4.5, "upper_mark_eV": -0.4}, "C 2p": {"electrons_per_atom": 2.8, "centre_eV": -4.89, "lower_mark_eV": -9.9, "upper_mark_eV": -1.1}, "O 2p": {"electrons_per_atom": 4.8, "centre_eV": -3.81, "lower_mark_eV": -8.2, "upper_mark_eV": -1.1}, "Cl 3p": {"electrons_per_atom": 1.4, "centre_eV": -7.99, "lower_mark_eV": -8.7, "upper_mark_eV": -6.1}}, "shares_within_0.3_eV_of_the_valence_band_top_percent": {"C 2p": 35, "Cu 3d": 32, "O 2p": 15, "N 2p": 12, "H 1s": 1, "the rest": 5}, "shares_within_0.3_eV_of_the_conduction_band_bottom_percent": {"Cu 3d": 61, "N 2p": 15, "O 2p": 11, "C 2p": 3, "H 1s": 1, "the rest": 9}, "shares_of_the_highest_filled_state_percent": {"Cu 3d": 34, "N 2p": 27, "O 2p": 20, "C 2p": 8, "H 1s": 2, "the rest": 9}, "shares_of_the_lowest_empty_state_percent": {"Cu 3d": 62, "N 2p": 15, "O 2p": 11, "C 2p": 2, "H 1s": 1, "the rest": 9}, "other_spins_edge_below_the_valence_band_top_eV": 0.13, "other_spins_edge_above_the_conduction_band_bottom_eV": 0.78, "top_and_bottom_have_opposite_spins": true}, "ground_state": {"method": "r²SCAN+rVV10", "program": "our DFT code", "energy_above_hull_meV_per_atom": 583, "magnetic_order": "ferromagnetic", "kind_of_order_is_decided_in_this_method": false}, "notes_on_the_results": {"notes": ["The remaining notes are on the crystal's structure and ground state.", "The magnetic order is undecided, since the lowest states are too close to rank with confidence."]}, "run_times": {"this_property": ["Our DFT code, r²SCAN+rVV10 single point with density of states (78 atoms, 36 k-points, 288-point k-mesh for the density of states, spin-polarised): 24 min on 16 vCPUs (Intel Xeon)."]}}